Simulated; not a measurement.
{"formula": "ScMn6Si6", "space_group": "P6/mmm", "property": "relaxed structure and formation energy", "method": {"name": "r²SCAN", "program": "dft", "known_error": "On magnetic metals in our tests, it missed measured formation enthalpies by 0.08 eV per atom and volumes by 2% on average. Its competing phases and elements may have used one too. Put on one zero, their energies agreed within 0.13 meV per atom in nine of ten, but about one magnetic run in fifty ended in another state."}, "notes": ["A learned potential took the relaxation's first steps, and DFT finished it. No distortion of lower symmetry was looked for, except any that an order of spins or orbitals brings, so the crystal may be unstable against one.", "The hull is built from a list of measured and predicted phases of these elements, in the same method. Most of those were relaxed by a learned potential and then loosely by DFT, which in a few left the potential's cell as it was.", "In our tests the cohesive energies of 22 transition metals missed by 0.4 eV per atom on average, and a compound carries its elements' errors in proportion.", "The states at the Fermi level are averaged over about 0.1 eV.", "A label such as Si1 counts that element's sites, in the structure's order.", "The formation energy is relative to hcp Sc (ferromagnetic in r²SCAN, unlike the real metal; the moments lower that metal by about 40 meV per Sc atom), antiferromagnetic δ-Mn (lower in r²SCAN than its usual form) and diamond Si.", "Our list of phases has no other structure of this formula, so none was compared.", "r²SCAN can give a metal moments that are too large, or that the real one lacks, and can choose the wrong order."], "structure": {"cell": {"a": 4.992, "c": 7.818}, "sites": [["Sc", "1a", 0, 0, 0], ["Mn", "6i", 0.5, 0, 0.2502], ["Si", "2c", "1/3", "2/3", 0], ["Si", "2d", "1/3", "2/3", 0.5], ["Si", "2e", 0, 0, 0.3452]], "relaxed_in": "r²SCAN", "before_relaxation": {"source": "a calculated one, made by putting other elements into a structure from the Materials Project or the Crystallography Open Database and relaxing it with the learned potential PET-OMat", "space_group": "P6/mmm", "cell": {"a": 4.961, "c": 7.849}, "sites": [["Sc", "1a", 0, 0, 0], ["Mn", "6i", 0.5, 0, 0.2494], ["Si", "2c", "1/3", "2/3", 0], ["Si", "2d", "1/3", "2/3", 0.5], ["Si", "2e", 0, 0, 0.3461]]}}, "values": {"formation_energy_eV_per_atom": -0.427, "energy_above_hull_meV_per_atom": 2, "cohesive_energy_eV_per_atom": 4.38, "band_gap_eV": 0.0, "states_at_fermi_level_per_eV_per_atom": 0.21, "unenhanced_sommerfeld_coefficient_mJ_per_K2_per_mol_of_atoms": 0.49, "density_g_per_cm3": 5.35, "volume_Å3_per_atom": 12.98, "magnetic_order": "antiferromagnetic", "kind_of_order_is_decided_in_this_method": true, "net_moment_μB_per_formula_unit": 0.0, "dimensions_of_bonding": 3, "is_polar": false, "nearest_neighbours_Å": {"Si–Si": 2.42, "Mn–Si": 2.43, "Sc–Si": 2.7}, "neighbours": {"Sc": "8 Si (2 at 2.70 and 6 at 2.88 Å) and 12 Mn at 3.17 Å", "Mn": "6 Si (4 at 2.43 and 2 at 2.60 Å), 4 Mn at 2.50 Å and 2 Sc at 3.17 Å [distorted icosahedron]", "Si1": "6 Mn at 2.43 Å, 3 Si at 2.88 Å and 3 Sc at 2.88 Å", "Si2": "6 Mn at 2.43 Å and 3 Si at 2.88 Å", "Si3": "1 Si at 2.42 Å, 6 Mn at 2.60 Å and 1 Sc at 2.70 Å"}, "lowest_mixture_of_other_formulas": [{"formula": "MnSi", "space_group": "P2_13", "share_of_atoms": 0.538, "formation_energy_eV_per_atom": -0.332, "structure_is_from": "the Materials Project"}, {"formula": "Mn5Si3", "space_group": "P6_3/mcm", "share_of_atoms": 0.308, "formation_energy_eV_per_atom": -0.378, "structure_is_from": "the Materials Project"}, {"formula": "ScSi", "space_group": "Cmcm", "share_of_atoms": 0.154, "formation_energy_eV_per_atom": -0.87, "structure_is_from": "the Materials Project"}], "energy_above_that_mixture_meV_per_atom": 2}, "notes_on_the_results": {"notes": ["The relaxed crystal is itself among the listed phases, one built by analogy with a form of ScMn₆Ge₆."]}, "run_times": {"relaxation_and_ground_state": ["The learned potential PET-OMat, first guess at the structure, which DFT may not use (13 atoms): 7 s on 4 vCPUs (Intel Xeon).", "r²SCAN single point, 18 runs: from 5 s (13 atoms, 75 k-points, spin-polarised) to 91 s (13 atoms, 320 k-points, spin-polarised, light settings) on 4 vCPUs, summing to 11 min.", "r²SCAN single point, 4 runs (spin-polarised, light settings): from 8 s (26 atoms, 192 k-points) to 20 s (13 atoms, 320 k-points) on 16 vCPUs, summing to 55 s.", "r²SCAN single point (26 atoms, 192 k-points, spin-polarised, light settings): 3 s on one H100 GPU.", "r²SCAN relaxation, 3 runs (spin-polarised): from 23 s (13 atoms, 320 k-points, 5 steps) to 59 s (26 atoms, 192 k-points, 5 steps) on 4 vCPUs, summing to 1.8 min.", "r²SCAN single point, 3 runs (spin-polarised, light settings): from 25 s (13 atoms, 320 k-points) to 2.9 min (26 atoms, 160 k-points) on 4 vCPUs, summing to 4.3 min.", "r²SCAN relaxation (26 atoms, 128 k-points, spin-polarised, 7 steps): 3.2 min on 16 vCPUs (AMD EPYC).", "r²SCAN single point with band energies (26 atoms, 400 k-points, bands at 87 k-points, spin-polarised): 4 s on one H100 GPU.", "Together these used 2.2 vCPU-hours and 7 s of an H100."]}}